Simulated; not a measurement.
{"formula": "SiO2", "space_group": "P3_221", "property": "relaxed structure and formation energy", "method": {"name": "r²SCAN", "program": "dft", "known_error": "On oxides and halides in our tests, it missed measured formation enthalpies by 0.07 eV per atom and volumes by 1% on average. Its competing phases and elements may have used one too. Put on one zero, their energies agreed within 0.13 meV per atom in nine of ten, but about one magnetic run in fifty ended in another state."}, "notes": ["A learned potential took the relaxation's first steps, and DFT finished it. No distortion of lower symmetry was looked for, except any that an order of spins or orbitals brings, so the crystal may be unstable against one.", "The hull is built from a list of measured and predicted phases of these elements, in the same method. Most of those were relaxed by a learned potential and then loosely by DFT, which in a few left the potential's cell as it was.", "The formation energy is relative to diamond Si and O₂ molecules.", "The gap in r²SCAN is typically 20 to 30% too narrow, by our tests."], "structure": {"cell": {"a": 4.923, "c": 5.418}, "sites": [["Si", "3a", 0.4693, 0, "2/3"], ["O", "6c", 0.1448, 0.7315, 0.5483]], "relaxed_in": "r²SCAN", "before_relaxation": {"source": "a measured one from the Crystallography Open Database", "space_group": "P3_221", "cell": {"a": 4.914, "c": 5.405}, "sites": [["Si", "3a", 0.4697, 0, "2/3"], ["O", "6c", 0.1461, 0.7328, 0.5479]]}}, "values": {"formation_energy_eV_per_atom": -3.021, "energy_above_hull_meV_per_atom": 0, "cohesive_energy_eV_per_atom": 6.47, "band_gap_eV": 6.59, "gap_is_direct": false, "least_direct_gap_eV": 6.88, "density_g_per_cm3": 2.63, "volume_Å3_per_atom": 12.64, "magnetic_order": "none", "dimensions_of_bonding": 3, "is_polar": false, "nearest_neighbours_Å": {"Si–O": 1.61}, "neighbours": {"Si": "4 O (2 at 1.61 and 2 at 1.62 Å) [SiO₄ tetrahedron]", "O": "2 Si at 1.61 and 1.62 Å (143° apart)"}, "shortest_distances_of_other_pairs_Å": {"Si–Si": 3.06}, "lowest_mixture_of_other_formulas": [{"formula": "Si6O13", "space_group": "C2/m", "share_of_atoms": 0.745, "formation_energy_eV_per_atom": -2.693, "structure_is_from": "the Materials Project"}, {"formula": "Si5O8", "space_group": "P1", "share_of_atoms": 0.255, "formation_energy_eV_per_atom": -2.453, "structure_is_from": "the Materials Project"}], "energy_above_that_mixture_meV_per_atom": -390}, "measured": ["Measured at 298 K: a = 4.914 Å and c = 5.405 Å (Kihara, European Journal of Mineralogy, 1990; COD 9005017). The relaxed volume is 0.6% larger. In the measured cell, the relaxed fractional coordinates put every atom within 0.01 Å of its measured place.", "The measured enthalpy of formation is −3.146 eV per atom, at 298.15 K, taken here to be of the form with space group P3_221 (quoted by Hemingway, American Mineralogist, 1987).", "The measured optical gap is 9.65 eV, at an unstated temperature, by electron energy-loss spectroscopy, taken here to be of the form with space group P3_221 (Garvie et al., American Mineralogist, 2000).", "Another published value of the optical gap is 8.5 eV, the onset of absorption, not the exciton's peak, at 80 K, by optical absorption, on a single crystal, taken here to be of the form with space group P3_221 (Trukhin and Truhins, arXiv:1209.4200, 2012).", "The measured bulk modulus is 37.1 GPa, on a single crystal (quoted by Glinnemann et al., Zeitschrift für Kristallographie, 1992).", "The measured isotropic shear modulus is 44.1 GPa, a Voigt–Reuss–Hill average, at about room temperature, from the measured elastic constants, on single crystals (assessed by Pabst and Gregorová, Ceramics – Silikáty, 2013).", "The measured isotropic Young's modulus is 95.6 GPa, a Voigt–Reuss–Hill average, at about room temperature, from the measured elastic constants, on single crystals (assessed by Pabst and Gregorová, Ceramics – Silikáty, 2013).", "The measured isotropic Poisson's ratio is 0.084 ± 0.011, at room temperature, from the elastic constants, on single crystals (assessed by Pabst and Gregorová, Ceramics – Silikáty, 2013).", "The measured longitudinal speed of sound is 6.02 km/s, from the elastic constants, on a single crystal (quoted by Kieffer, Reviews of Geophysics and Space Physics, 1979).", "The measured transverse speed of sound is 4.05 km/s, from the elastic constants, on a single crystal (quoted by Kieffer, Reviews of Geophysics and Space Physics, 1979).", "The measured Debye temperature is 563 K, from the elastic constants, on a single crystal (Ledbetter et al., Journal of Applied Physics, 2008).", "The measured heat capacity is 14.74 J/(K·mol of atoms), at 296 K (quoted by Chen et al., arXiv:2406.03131, 2024).", "The measured standard entropy is 13.82 J/(K·mol of atoms), at 298.15 K, from low-temperature heat capacities (quoted by Hemingway, American Mineralogist, 1987).", "The measured linear thermal expansion is 7.43 × 10⁻⁶/K, along c, at 293 K, from an analysis of published data (quoted by Sutter and Yavaş, arXiv:1612.07049, 2016).", "The measured linear thermal expansion is 13.55 × 10⁻⁶/K, in the basal plane, at 293 K, from an analysis of published data (quoted by Sutter and Yavaş, arXiv:1612.07049, 2016).", "The measured thermal conductivity of the lattice is 10.5 W/(m K), along c, at room temperature, by beam-offset frequency-domain thermoreflectance, on a single crystal (Tang and Dames, arXiv:2007.12984, 2020).", "The measured thermal conductivity of the lattice is 6.2 W/(m K), in the basal plane, at room temperature, by beam-offset frequency-domain thermoreflectance, on a single crystal (Tang and Dames, arXiv:2007.12984, 2020).", "The measured highest infrared-active phonon that isn't an LO mode is 1157 cm⁻¹, at 1.5 K, by infrared reflectivity, on a single crystal (Winta et al., arXiv:1902.03072, 2019).", "The measured static permittivity is 4.64, along c, at 1 kHz, at 300 K, by the method of substitution, on a single crystal (Fontanella et al., Journal of Applied Physics, 1974).", "The measured static permittivity is 4.52, in the basal plane, at 1 kHz, at 300 K, by the method of substitution, on a single crystal (Fontanella et al., Journal of Applied Physics, 1974).", "The measured refractive index is 1.553, for light polarised along c, in white light, by grain immersion in oils, on grains of a natural crystal (Swanson et al., NBS Circular 539, 1954).", "The measured refractive index is 1.544, for light polarised in the basal plane, in white light, by grain immersion in oils, on grains of a natural crystal (Swanson et al., NBS Circular 539, 1954).", "The measured isotropic chemical shift of its Si atoms is −108 ppm, relative to tetramethylsilane, by magic-angle-spinning NMR (Smith et al., American Mineralogist, 1983).", "The measured elastic constants are C₁₁ = 86.8 GPa, C₁₂ = 6.87 GPa, C₁₃ = 11.8 GPa, C₃₃ = 105.5 GPa, C₄₄ = 58.1 GPa and C₆₆ = 40 GPa, at 303 K, by resonant ultrasound spectroscopy, on single crystals (Ogi et al., Journal of Applied Physics, 2006).", "A measured enthalpy of formation is usually for about 298 K, and from the elements in their standard states. It includes zero-point motion and the heat that the compound and its elements take up from 0 K, which a calculated formation energy leaves out.", "Measured: band gap 8.9 eV (hexagonal, direct).", "Measured: band gap 9.0 eV (quartz, approximate).", "Measured: cohesive energy 1851 kJ/mol, or 6.395 eV per atom (quartz, 0 K).", "Measured: cohesive energy 1851 kJ/mol (quartz, 0 K).", "Measured: cohesive energy 1857 kJ/mol (α-quartz, 298 K, atomisation enthalpy at 25 °C).", "Measured: density 2.65 g/cm³ (α-quartz (low quartz)).", "Measured: density 2.648 g/cm³ (α-quartz, calculated from cell).", "Measured: formation enthalpy -910.9 kJ/mol (low quartz (α-quartz), 298 K).", "Measured: formation enthalpy -910.7 kJ/mol (α-quartz, 298 K).", "Measured on SiO2 (P42/mnm): optical gap 8.75 eV (single crystal, 290 K, optical absorption threshold).", "Measured: volume 12.58 Å³/atom (298 K, diffraction)."], "notes_on_the_results": {"notes": ["Through its 4 O, Si shares corners with 4 Si (Si–O–Si 143°).", "Another structure of this formula, a measured one (COD 9002648) in space group C2/c, lies 2 meV per atom above the crystal, which counts as a tie, and has nearly the same volume.", "The relaxed crystal is itself among the listed phases, one from the Materials Project, and the Materials Project or the COD lists a sample in its space group.", "No moments survive from a start with parallel spins.", "The band gap is indirect, from K to Γ. The least direct gap lies at a point near k = (0, 0, 0.06). Here k is in the reciprocal axes of the conventional cell."]}, "run_times": {"relaxation_and_ground_state": ["r²SCAN single point, 2 runs (9 atoms): 12 s (448 k-points) and 17 s (5×5×5 k-mesh, spin-polarised) on 4 vCPUs (Intel Xeon).", "r²SCAN relaxation (9 atoms, 5×5×5 k-mesh, 4 steps): 8 s on 4 vCPUs (Intel Xeon).", "r²SCAN single point with band energies, 3 runs (9 atoms, 5×5×5 k-mesh): from 4 s (bands at 7 k-points) to 14 s (bands at 75 k-points) on 4 vCPUs (Intel Xeon), summing to 27 s.", "Together these used 4.3 vCPU-minutes."]}}